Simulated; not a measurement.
{"formula": "K2AgMgBr5", "space_group": "Cmc2_1", "property": "effective masses", "method": {"name": "r²SCAN+rVV10 without spin–orbit coupling or phonons, as the bare bands' conductivity masses, averaged over each edge's carriers at 300 K", "program": "The DFT code and BoltzTraP2 26.3.1", "known_error": "We have no test on bands as narrow as its holes', whose masses depend strongly on the functional, and whose real carriers often hop as small polarons, while in our tests the electrons' masses of 12 semiconductors were 8% off HSE06's."}, "notes": ["A carrier's mass is the harmonic mean over directions.", "The distance to the next band is the least at one k-point, among the states within 0.1 eV of the edge.", "The remaining notes are on the crystal's structure and ground state.", "r²SCAN+rVV10 puts Cu's and Ag's filled d levels too high, so such a compound's gap is typically 1 to 2 eV too narrow, and can close."], "caution": "The crystal's structure or ground state is in some doubt; see the notes after the results.", "structure": {"cell": {"a": 4.337, "b": 19.261, "c": 12.506}, "sites": [["K", "4a", 0, 0.1075, 0], ["K", "4a", 0, 0.1287, 0.3746], ["Ag", "4a", 0, 0.2307, 0.7059], ["Mg", "4a", 0, 0.4081, 0.1589], ["Br", "4a", 0, 0.0388, 0.7339], ["Br", "4a", 0, 0.3153, 0.3315], ["Br", "4a", 0, 0.2951, 0.0464], ["Br", "4a", 0, 0.3664, 0.6883], ["Br", "4a", 0, 0.4794, 0.9838]], "relaxed_in": "r²SCAN+rVV10", "starting_structure": "a calculated one from the Alexandria database"}, "values": {"electron_mass_mₑ": 0.4, "electron_masses_by_direction_mₑ": {"along a": 0.33, "along b": 0.43, "along c": 0.45}, "electron_density_of_states_mass_mₑ": 0.39, "effective_density_of_conduction_states_at_300_K_per_cm3": 6.1e+18, "conduction_bottom_at": "Γ", "distance_to_the_next_conduction_band_eV": 0.64, "hole_mass_mₑ": 5.0, "hole_masses_by_direction_mₑ": {"along a": 2.5, "along c": 7.2, "along b": 17}, "hole_density_of_states_mass_mₑ": 6.5, "effective_density_of_valence_states_at_300_K_per_cm3": 4.2e+20, "valence_top_at": "Γ", "distance_to_the_next_valence_band_eV": 0.0}, "ground_state": {"method": "r²SCAN+rVV10", "program": "dft", "energy_above_hull_meV_per_atom": 31, "magnetic_order": "none"}, "notes_on_the_results": {"notes": ["The remaining notes are on the crystal's structure and ground state.", "The crystal's relaxation moved far from the starting structure."]}, "run_times": {"this_property": ["r²SCAN+rVV10 single point with band energies, 6 runs (18 atoms, 20 k-points): from 8 s (bands at 14 k-points) to 1.7 min (bands at 320 k-points) on 16 vCPUs (Intel Xeon), summing to 4.8 min.", "r²SCAN+rVV10 single point with band energies (18 atoms, 20 k-points, bands at 1 k-point): 24 s on 4 vCPUs (Intel Xeon).", "BoltzTraP2, band interpolation and Boltzmann transport (18 atoms, 7 bands, 217 irreducible k-points): 9 s on 4 vCPUs (Intel Xeon).", "Together these used 79 vCPU-minutes."]}}